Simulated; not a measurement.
{"formula": "Y2Fe2O7", "space_group": "Fd-3m", "property": "relaxed structure and formation energy", "method": {"name": "r²SCAN+U (U = 2.5 eV on Fe)", "program": "dft", "known_error": "On oxides and halides with a U in our tests, it missed measured formation enthalpies by 0.03 eV per atom and volumes by 1% on average. Its competing phases and elements may have used any of our builds. Put on one zero, their energies agreed within 0.13 meV per atom in nine of ten, but about one magnetic run in fifty ended in another state."}, "notes": ["A learned potential took the relaxation's first steps, and DFT finished it. No distortion of lower symmetry was looked for, except any that an order of spins or orbitals brings, so the crystal may be unstable against one.", "The hull is built from a list of measured and predicted phases of these elements, in the same method. Most of those were relaxed by a learned potential and then loosely by DFT, which in a few left the potential's cell as it was.", "The energies of the metals with a U, and of O₂, F₂ and Cl₂, each have a shift that is fitted to measured formation enthalpies.", "The states at the Fermi level are averaged over about 0.1 eV.", "A label such as O1 counts that element's sites, in the structure's order.", "The formation energy is relative to hcp Y (ferromagnetic in r²SCAN, unlike the real metal; the moments lower that metal by about 40 meV per Y atom), Fe's fitted energy and O₂'s fitted energy.", "Our list of phases has no other structure of this formula, so none was compared.", "The relaxed crystal is itself among the listed phases, one from the Materials Project.", "r²SCAN+U can choose the wrong magnetic order, or give one to a crystal that really has none."], "caution": "Some of these results are doubtful; see the notes after them.", "values": {"formation_energy_eV_per_atom": -2.577, "energy_above_hull_meV_per_atom": 33, "band_gap_eV": 0.0, "states_at_fermi_level_per_eV_per_atom": 0.17, "unenhanced_sommerfeld_coefficient_mJ_per_K2_per_mol_of_atoms": 0.4, "density_g_per_cm3": 5.3, "volume_Å3_per_atom": 11.43, "magnetic_order": "ferromagnetic", "kind_of_order_is_decided_in_this_method": true, "net_moment_μB_per_formula_unit": 8.0, "dimensions_of_bonding": 3, "is_polar": false, "nearest_neighbours_Å": {"Fe–O": 1.95, "Y–O": 2.17}, "neighbours": {"Y": "8 O (2 at 2.17 and 6 at 2.45 Å, the nearest two 180° apart)", "Fe": "6 O at 1.95 Å [FeO₆ octahedron, angles 83 to 97°]", "O1": "4 Y at 2.17 Å", "O2": "2 Fe at 1.95 Å (131° apart) and 2 Y at 2.45 Å"}, "shortest_distances_of_other_pairs_Å": {"Y–Y": 3.54, "Y–Fe": 3.54, "Fe–Fe": 3.54}, "lowest_mixture_of_other_formulas": [{"formula": "YFeO3", "space_group": "Pnma", "share_of_atoms": 0.909, "formation_energy_eV_per_atom": -2.871, "structure_is_from": "the Materials Project"}, {"formula": "O2", "share_of_atoms": 0.091}], "energy_above_that_mixture_meV_per_atom": 33}, "structure": {"origin_choice": 2, "cell": {"a": 10.019}, "sites": [["Y", "16c", 0, 0, 0], ["Fe", "16d", 0.5, 0.5, 0.5], ["O", "8a", 0.125, 0.125, 0.125], ["O", "48f", 0.4192, 0.125, 0.125]], "relaxed_in": "r²SCAN+U (U = 2.5 eV on Fe)", "before_relaxation": {"source": "a calculated one from the Materials Project", "space_group": "Fd-3m", "origin_choice": 2, "cell": {"a": 9.975}, "sites": [["Y", "16c", 0, 0, 0], ["Fe", "16d", 0.5, 0.5, 0.5], ["O", "8a", 0.125, 0.125, 0.125], ["O", "48f", 0.4212, 0.125, 0.125]]}}, "notes_on_the_results": {"notes": ["Through its 8 O, Y shares edges with 6 Y and 6 Fe. Through its 6 O, Fe shares edges with 6 Y, and corners with 6 Fe (Fe–O–Fe 131°).", "The Fe ions lie on a symmetry axis and, by a rough count from the net moment, may have their d level partly filled, and no run started from a Jahn–Teller distortion that alternates from ion to ion. So r²SCAN+U could have missed a gap that needs such a distortion, or an order of the orbitals or charges.", "Occupations of the d shells' natural orbitals, out of 1 for each spin, with U = 2.5 eV on Fe: Fe, majority 1.00 × 2, 0.99, 0.89 × 2 and minority 0.32 × 2, 0.12 × 2, 0.09.", "The electrons with a U may settle in several states, and this is the lowest that a search found in this cell.", "The crystal comes out as a metal with its U, which suits insulators: a U favours moments, and an order of charges or orbitals that would open a gap can be missed."]}, "run_times": {"relaxation_and_ground_state": ["The learned potential PET-OMat, first guess at the structure, which DFT may not use (22 atoms): 9 s on 4 vCPUs (AMD EPYC).", "r²SCAN+U single point, 10 runs (22 atoms, spin-polarised): from 7 s to 18 s (both of those: 3×3×3 k-mesh, light settings) on 4 vCPUs (AMD EPYC), summing to 2.1 min.", "r²SCAN+U single point, 7 runs (spin-polarised): from 7 s (22 atoms, 7×7×7 k-mesh) to 56 s (44 atoms, 256 k-points) on 16 vCPUs (AMD EPYC), summing to 2.8 min.", "r²SCAN+U search for the lowest filling of the orbitals, 3 runs (22 atoms, 2×2×2 k-mesh, spin-polarised, light settings): 7 to 15 s each on 4 vCPUs (AMD EPYC), summing to 32 s.", "r²SCAN+U relaxation, 4 runs (spin-polarised): from 11 s (22 atoms, 4×4×4 k-mesh, 5 steps) to 77 s (44 atoms, 108 k-points, 8 steps) on 16 vCPUs (AMD EPYC), summing to 2.4 min.", "r²SCAN+U single point, 2 runs (22 atoms): 9 s (5×5×5 k-mesh, light settings) and 26 s (4×4×4 k-mesh, spin-polarised) on 4 vCPUs (AMD EPYC).", "r²SCAN+U single point with band energies, 2 runs (22 atoms, 8×8×8 k-mesh, spin-polarised): 9 s (bands at 6 k-points) and 19 s (bands at 45 k-points) on 16 vCPUs (AMD EPYC).", "Together these used 1.7 vCPU-hours."]}}